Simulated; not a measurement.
{"formula": "HfNiGe", "space_group": "F-43m", "property": "electronic permittivity and Born charges", "method": {"name": "HSE06 perturbation theory, with the ions held, on the structure from r²SCAN", "program": "dft", "known_error": "In our tests of HSE06 on 19 crystals without moments, the electronic permittivity was typically 2% from the measured one, and at worst 35% too low."}, "notes": ["The indices and the reflectance, at normal incidence, hold well below the gap and above the vibrations, and the polarisability is by Clausius and Mossotti's relation.", "The structure's stability wasn't tested in HSE06.", "The values leave out spin–orbit coupling.", "The remaining notes are on the crystal's structure and ground state.", "In an intermetallic compound, boride, carbide or silicide of a transition metal, the gap in r²SCAN can be too wide as well as too narrow."], "caution": "Some of these results are doubtful; see the notes after them.", "structure": {"cell": {"a": 5.818}, "sites": [["Hf", "4a", 0, 0, 0], ["Ni", "4c", 0.25, 0.25, 0.25], ["Ge", "4b", 0.5, 0.5, 0.5]], "relaxed_in": "r²SCAN", "starting_structure": "a calculated one from the Open Quantum Materials Database"}, "values": {"electronic_permittivity": 17.0, "refractive_index": 4.12, "principal_refractive_indices": [4.119, 4.119, 4.119], "birefringence": 0.0, "reflectance_below_the_gap": 0.371, "electronic_polarisability_Å3_per_formula_unit": 9.9, "electronic_permittivity_tensor": [[17.0, 0, 0], [0, 17.0, 0], [0, 0, 17.0]], "born_charges_e": [{"site": "Hf", "mean": 2.86}, {"site": "Ni", "mean": -3.36}, {"site": "Ge", "mean": 0.5}]}, "ground_state": {"method": "r²SCAN", "program": "dft", "energy_above_hull_meV_per_atom": 0, "magnetic_order": "none"}, "notes_on_the_results": {"notes": ["Where the gap without exact exchange is narrow or closed, as it is here, HSE06's electronic permittivity can be far off."]}, "run_times": {"this_property": ["HSE06 single point (3 atoms, 5×5×5 k-mesh): 4 s on 16 vCPUs (AMD EPYC).", "HSE06 DFPT permittivity and Born charges with their ground state (3 atoms, 5×5×5 k-mesh, 6×6×6 k-mesh for the field's response in a reduced basis, 10×10×10 k-mesh for the sum of the electric susceptibility, 3×3×3 k-mesh for the exact exchange in that response): 57 s on 16 vCPUs (Intel Xeon).", "Together these used 16 vCPU-minutes."]}}